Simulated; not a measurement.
{"material": "amorphous SiO₂/largely crystalline HfO₂ with an oxide layer of 75% Tb and 25% Mg", "family": "dipole layers between amorphous silica and largely crystalline hafnia", "design": {"dopant": "Tb", "codopant": "Mg", "share": 25}, "added_cations_1e14_per_cm2": {"Mg": 1.81, "Tb": 5.44}, "method": "Learned potentials made this structure. NEP89 quenched the two films, and PET-MAD relaxed them, and then, with every mass set to 25 u, melted the middle of the stack at 5000 K, held it at 3200 K for 4.5 ps, cooled it to 1400 K in 9 ps and then to 100 K, and relaxed it. r²SCAN in our DFT code at 500 eV (PAW, Γ point, dipole correction) then relaxed it for up to 12 steps, towards 0.12 eV/Å. Atoms tagged 0 stayed where the potentials put them, and those tagged 2 moved as one body. The undoped stacks' and crystalline oxides' values were calculated beforehand in our DFT code, with the same PAW files. A threshold shift is the vacuum step of a blank, which is the same stack with a layer of HfO₂, less this stack's. The learned potential is poor for open 4f shells, so it melted Y in place of Tb, and only the DFT relaxation tells the two apart. There Tb is trivalent, with its 4f electrons held in the core, so their levels are left out of the gap.", "check_against_measurements": "This method missed its check: for six elements, differences between mean shifts were 0.32 V off, where 0.25 was allowed and predicting no change gives 0.44. That supports a large change's direction, and not its size. The other quantities are unchecked. No measured shift was compared for Tb.", "limits": "There is no silicon channel, gate metal or fixed charge, and the layer was put at the interface by hand. The potentials have no explicit long-range electrostatics. PET-MAD's energies favour large dipoles more than r²SCAN's do, so it probably exaggerates differences between layers. The slab's free faces can set its gap. The melt's height is fixed by an assumed volume for each oxide, which the added thickness mostly repeats.", "note": "This is one small glass. Its step scatters from glass to glass by 0.6 to 1.2 V, depending on the layer, so only the mean of many is a prediction. A state's shares are as our DFT code divides it among the atoms, and another division would give other shares.", "caution": "Some of these results are doubtful; see the notes after them.", "zero_of_the_shifts": "The blank only adds HfO₂ to HfO₂, which should shift nothing, yet its vacuum step lies 0.26 ± 0.05 V from that of the stack with no layer, for an unknown cause. So the zero of these shifts is unsure by about that much, and those from the blank were mostly more negative than the measured ones.", "threshold_shift_of_all_cells_V": {"mean": -0.389, "standard_error": 0.071, "cells": 128, "mean_from_the_stack_with_no_layer": -0.124}, "r2SCAN": {"vacuum_step_hafnia_less_silica_eV": -1.057, "slab_gap_eV": 4.301, "highest_filled_state_shares": {"O": 0.95, "Si": 0.01, "Hf": 0.01, "Tb": 0.02, "Mg": 0.02}, "lowest_empty_state_shares": {"O": 0.4, "Si": 0.0, "Hf": 0.6, "Tb": 0.0, "Mg": 0.0}, "threshold_shift_V": -0.568, "largest_force_left_eV_per_angstrom": 1.127, "dopants": {"Mg": {"effective_coordination_number": 3.91, "oxygen_bond_angstrom": 1.973, "share_of_its_oxygens_on_Si": 0.88, "share_of_its_oxygens_on_Hf": 0.25}, "Tb": {"effective_coordination_number": 4.85, "oxygen_bond_angstrom": 2.253, "share_of_its_oxygens_on_Si": 0.65, "share_of_its_oxygens_on_Hf": 0.35}}, "Si_O_Si_bridges": 39, "oxygens_on_one_Si": 18, "O_O_bonds": 0}, "structure_from_the_learned_potentials": {"cell_angstrom": [10.5, 10.5, 29.0], "elements": "O Si O O O O O O O O O O O Si Si Si O O Si Si O O O O Si Si O Si Si O Si O Si O O O O Si O Si Si O O O Si O O O O O Si O O O O O O O Si O Si O Si O O Si Si Si Si O O O O Hf O O O Hf O O O Hf O O Hf O O Hf Hf O O Hf O O O O Hf O O O O Hf Hf O Hf O Hf Hf O Hf O O O Hf O O Hf O O Hf O O O Hf Hf O Hf O O O O Hf Hf O O Hf O O O O O Hf O O O Tb O O O O O Tb O Mg Tb O Tb Tb O O Mg O Tb", "tags": "1001100011101111001100100000111001101100011111010110100111100001110011001211212221112211222111111221212222212112122211212211211122122112211122211111111111111111111", "positions_angstrom": [[9.539, 0.043, 11.638], [8.002, 7.991, 6.115], [7.133, 3.147, 7.486], [7.839, 6.734, 9.662], [10.432, 2.43, 10.671], [8.863, 3.274, 5.578], [6.727, 7.056, 5.728], [1.797, 2.548, 8.565], [0.455, 6.443, 12.948], [5.322, 2.927, 11.746], [6.168, 5.046, 10.357], [3.029, 1.208, 6.651], [1.374, 9.359, 11.198], [7.206, 9.602, 15.213], [9.505, 2.782, 12.022], [2.597, 2.352, 16.225], [7.755, 9.486, 5.454], [6.931, 1.698, 5.229], [5.133, 4.533, 11.48], [6.188, 6.506, 13.744], [6.109, 5.636, 7.861], [7.339, 0.576, 7.59], [10.116, 2.066, 13.36], [2.779, 5.827, 8.467], [5.842, 5.8, 6.274], [6.678, 1.872, 8.356], [9.803, 2.257, 8.034], [6.895, 0.259, 6.031], [5.05, 9.076, 9.494], [2.782, 7.193, 10.781], [0.676, 5.068, 12.153], [10.271, 7.116, 8.246], [10.006, 3.238, 6.716], [4.076, 9.411, 10.808], [7.926, 2.509, 12.125], [5.298, 10.439, 6.033], [5.463, 5.323, 12.848], [6.574, 1.899, 11.496], [10.113, 4.796, 7.161], [2.876, 5.554, 6.867], [8.895, 7.682, 8.905], [6.973, 1.916, 9.914], [9.685, 4.378, 12.116], [6.515, 9.52, 9.921], [10.493, 9.887, 10.557], [3.19, 8.789, 13.027], [8.03, 8.326, 7.7], [3.683, 4.763, 10.808], [1.516, 6.285, 6.282], [5.63, 9.742, 14.734], [2.779, 8.627, 11.467], [4.183, 9.732, 8.199], [6.268, 0.464, 12.173], [0.881, 2.665, 6.066], [4.234, 6.1, 6.144], [9.454, 8.671, 10.07], [1.979, 4.488, 18.413], [6.29, 7.866, 12.815], [2.601, 5.744, 10.093], [3.01, 3.944, 6.674], [10.464, 6.344, 6.822], [6.355, 4.455, 5.459], [4.367, 0.51, 7.237], [1.141, 5.252, 10.571], [0.448, 0.308, 9.301], [6.304, 6.261, 9.32], [2.219, 2.569, 6.985], [7.271, 3.165, 5.873], [0.384, 1.93, 9.192], [5.179, 7.434, 9.376], [9.401, 7.14, 5.816], [5.075, 1.674, 8.139], [10.022, 4.429, 19.309], [9.144, 10.227, 23.343], [3.862, 7.429, 20.116], [2.468, 1.937, 17.812], [5.644, 8.763, 21.949], [8.967, 6.004, 19.65], [2.144, 0.986, 21.763], [2.145, 3.511, 21.951], [7.395, 1.02, 23.718], [7.482, 8.822, 18.515], [2.052, 6.64, 15.308], [1.68, 3.986, 12.86], [7.394, 7.644, 22.239], [3.893, 6.271, 23.71], [7.362, 7.491, 20.148], [5.15, 0.524, 16.344], [2.145, 10.228, 23.344], [3.896, 9.079, 23.77], [9.142, 0.98, 21.76], [5.709, 1.009, 19.6], [7.383, 10.313, 19.843], [0.429, 1.794, 20.082], [1.11, 0.05, 14.408], [7.366, 2.263, 20.068], [3.922, 3.643, 18.341], [3.895, 1.021, 23.714], [2.145, 8.761, 21.952], [3.358, 3.77, 16.271], [5.645, 6.237, 21.758], [2.245, 6.084, 19.635], [3.894, 2.396, 22.244], [9.144, 3.506, 21.954], [5.645, 4.98, 23.34], [7.391, 3.83, 23.769], [3.893, 7.647, 22.241], [0.135, 3.655, 17.604], [7.393, 9.078, 23.766], [3.868, 8.797, 18.485], [3.988, 10.262, 19.846], [0.396, 3.828, 23.769], [5.732, 10.05, 18.045], [5.645, 10.229, 23.343], [9.146, 8.758, 21.951], [0.392, 6.269, 23.719], [9.03, 1.165, 19.494], [8.984, 7.282, 18.089], [9.148, 6.23, 21.758], [2.254, 0.956, 19.655], [2.139, 6.235, 21.76], [3.895, 3.83, 23.769], [3.903, 2.272, 20.067], [0.34, 8.415, 18.137], [0.394, 7.641, 22.244], [0.261, 8.493, 16.17], [5.611, 6.107, 19.58], [0.404, 7.17, 19.972], [0.395, 9.077, 23.771], [7.394, 6.272, 23.71], [2.309, 7.372, 18.084], [2.144, 4.979, 23.342], [7.393, 2.393, 22.244], [9.411, 9.823, 18.544], [3.991, 4.911, 19.948], [0.395, 2.392, 22.243], [5.644, 3.513, 21.949], [7.268, 0.555, 16.005], [1.732, 9.773, 18.763], [5.225, 2.05, 17.796], [5.647, 0.987, 21.762], [9.145, 4.978, 23.343], [0.392, 1.018, 23.715], [9.811, 4.925, 16.432], [7.62, 6.163, 14.475], [2.286, 8.794, 15.078], [7.275, 5.236, 18.872], [1.085, 2.515, 15.684], [7.406, 8.453, 16.363], [3.525, 1.428, 15.258], [3.666, 9.59, 16.63], [9.756, 0.704, 15.079], [9.508, 2.002, 17.704], [5.048, 9.471, 12.851], [1.783, 1.98, 13.489], [5.226, 6.556, 15.096], [10.408, 6.472, 15.014], [6.89, 6.21, 16.583], [5.668, 7.604, 18.207], [8.373, 9.626, 14.103], [3.631, 5.684, 15.869], [4.986, 5.218, 17.616], [7.775, 9.298, 11.732]]}, "structure_after_r2SCAN": {"cell_angstrom": [10.5, 10.5, 29.0], "elements": "O Si O O O O O O O O O O O Si Si Si O O Si Si O O O O Si Si O Si Si O Si O Si O O O O Si O Si Si O O O Si O O O O O Si O O O O O O O Si O Si O Si O O Si Si Si Si O O O O Hf O O O Hf O O O Hf O O Hf O O Hf Hf O O Hf O O O O Hf O O O O Hf Hf O Hf O Hf Hf O Hf O O O Hf O O Hf O O Hf O O O Hf Hf O Hf O O O O Hf Hf O O Hf O O O O O Hf O O O Tb O O O O O Tb O Mg Tb O Tb Tb O O Mg O Tb", "tags": "1001100011101111001100100000111001101100011111010110100111100001110011001211212221112211222111111221212222212112122211212211211122122112211122211111111111111111111", "positions_angstrom": [[9.656, -0.092, 11.856], [8.002, 7.991, 6.115], [7.133, 3.147, 7.486], [7.829, 6.751, 9.673], [10.324, 2.742, 10.561], [8.863, 3.274, 5.578], [6.727, 7.056, 5.728], [1.797, 2.548, 8.565], [-0.059, 7.046, 12.6], [5.312, 3.042, 11.754], [6.009, 5.168, 10.369], [3.029, 1.208, 6.651], [1.355, 9.089, 11.016], [6.946, 10.054, 14.966], [9.431, 3.207, 11.856], [2.496, 3.127, 15.996], [7.755, 9.486, 5.454], [6.931, 1.698, 5.229], [4.975, 4.616, 11.455], [5.938, 6.78, 13.567], [6.109, 5.636, 7.861], [7.339, 0.576, 7.59], [10.125, 2.589, 13.162], [2.779, 5.827, 8.467], [5.842, 5.8, 6.274], [6.678, 1.872, 8.356], [9.803, 2.257, 8.034], [6.895, 0.259, 6.031], [5.054, 9.137, 9.462], [3.053, 7.135, 10.827], [0.378, 5.642, 11.992], [10.271, 7.116, 8.246], [10.006, 3.238, 6.716], [4.028, 9.492, 10.726], [7.927, 2.715, 12.077], [5.298, 10.439, 6.033], [5.155, 5.514, 12.804], [6.585, 2.05, 11.456], [10.113, 4.796, 7.161], [2.876, 5.554, 6.867], [8.895, 7.682, 8.905], [7.009, 2.05, 9.889], [9.476, 4.805, 11.879], [6.489, 9.655, 9.856], [10.527, 9.828, 10.655], [3.168, 8.866, 12.94], [8.03, 8.326, 7.7], [3.473, 4.618, 10.793], [1.516, 6.285, 6.282], [5.371, 10.188, 14.533], [2.81, 8.602, 11.406], [4.183, 9.732, 8.199], [6.315, 0.599, 12.076], [0.881, 2.665, 6.066], [4.234, 6.1, 6.144], [9.408, 8.771, 10.024], [1.955, 5.372, 17.976], [6.051, 8.054, 12.546], [2.547, 5.794, 10.089], [3.01, 3.944, 6.674], [10.464, 6.344, 6.822], [6.355, 4.455, 5.459], [4.367, 0.51, 7.237], [0.987, 5.667, 10.451], [0.453, 0.443, 9.56], [6.28, 6.318, 9.298], [2.219, 2.569, 6.985], [7.271, 3.165, 5.873], [0.363, 2.025, 9.222], [5.209, 7.518, 9.301], [9.401, 7.14, 5.816], [5.075, 1.674, 8.139], [10.298, 5.583, 19.159], [8.978, 11.131, 23.076], [3.647, 8.261, 19.862], [2.329, 2.771, 17.58], [5.477, 9.667, 21.682], [8.906, 6.942, 19.41], [1.978, 1.89, 21.496], [1.978, 4.415, 21.684], [7.228, 1.924, 23.451], [7.334, 9.641, 18.259], [1.66, 7.322, 14.983], [1.436, 4.785, 12.847], [7.227, 8.549, 21.972], [3.726, 7.175, 23.443], [7.242, 8.386, 19.884], [5.043, 1.236, 16.093], [1.978, 11.132, 23.077], [3.729, 9.983, 23.503], [8.976, 1.884, 21.492], [5.55, 1.832, 19.336], [7.222, 11.146, 19.592], [0.278, 2.66, 19.823], [1.367, 0.602, 13.829], [7.171, 3.112, 19.828], [3.794, 4.469, 18.108], [3.728, 1.925, 23.447], [1.978, 9.665, 21.685], [3.333, 4.505, 15.97], [5.478, 7.141, 21.49], [1.988, 6.919, 19.327], [3.727, 3.3, 21.976], [8.977, 4.41, 21.687], [5.478, 5.884, 23.072], [7.224, 4.734, 23.502], [3.726, 8.551, 21.974], [0.006, 4.576, 17.396], [7.226, 9.983, 23.499], [3.706, 9.614, 18.291], [3.84, 11.113, 19.604], [0.229, 4.732, 23.502], [5.606, 10.808, 17.8], [5.478, 11.133, 23.076], [8.979, 9.662, 21.684], [0.225, 7.173, 23.452], [8.858, 2.017, 19.287], [8.902, 8.186, 17.835], [8.981, 7.134, 21.491], [2.106, 1.81, 19.414], [1.972, 7.139, 21.493], [3.728, 4.734, 23.502], [3.763, 3.135, 19.802], [0.184, 9.363, 17.809], [0.227, 8.545, 21.977], [0.088, 9.432, 15.764], [5.442, 6.908, 19.359], [0.26, 8.237, 19.739], [0.228, 9.981, 23.503], [7.227, 7.176, 23.443], [2.1, 8.244, 17.785], [1.977, 5.883, 23.075], [7.226, 3.297, 21.977], [9.219, 10.756, 18.21], [3.758, 5.79, 19.694], [0.228, 3.297, 21.976], [5.477, 4.417, 21.681], [7.095, 1.048, 15.608], [1.58, 10.665, 18.496], [5.07, 2.776, 17.495], [5.48, 1.891, 21.495], [8.978, 5.882, 23.076], [0.225, 1.922, 23.447], [9.571, 5.882, 16.362], [7.379, 6.491, 14.265], [2.256, 9.415, 14.894], [7.251, 6.077, 18.775], [1.016, 3.317, 15.411], [7.174, 8.991, 16.163], [3.418, 2.155, 15.058], [3.53, 10.387, 16.43], [9.782, 0.732, 14.203], [9.222, 3.161, 17.695], [4.933, 9.743, 12.665], [1.769, 2.725, 13.356], [4.988, 7.02, 14.88], [10.005, 7.295, 14.738], [6.778, 6.742, 16.429], [5.456, 8.36, 17.991], [8.085, 9.749, 13.869], [3.21, 6.243, 15.157], [5.082, 5.837, 17.525], [7.703, 9.255, 11.636]]}, "notes_on_the_results": {"known_limit": "Where our DFT code holds a lanthanide's 4f shell in the core, it uses pslibrary's PAW files with an added f projector. That projector was set by agreement with VASP, so a repeat in VASP isn't wholly independent. "}, "run_times": ["melt and quench of 2 cells with the learned potential PET-MAD, 64 runs (163 atoms): 2,876 to 5,284 s each on 4 vCPUs (AMD EPYC, Intel Xeon).", "r²SCAN relaxation in our DFT code, 128 runs (163 atoms): 132 to 1,214 s each on 16 vCPUs (AMD EPYC, Intel Xeon).", "HSE06 single point in our DFT code, 4 runs (163 atoms): 536 to 1,090 s each on 16 vCPUs (AMD EPYC, Intel Xeon)."]}